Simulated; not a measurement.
{"series": "Ions by the loss of X from AlIX, in the gas", "what_changes": "the ligand X", "about": "These values are gathered from the members' own records, and the series may have further members that aren't given here. A pair of members is compared in the methods that have both. The methods disagree on it if two put it in opposite orders, each by more than any stated margin, and it's otherwise too close to tell if one is within that margin. Signs are counted likewise. A percentage is null where the mean size is within the margin. Agreement between methods doesn't show that they're right.", "quantities": [{"quantity": "the threshold at 0 K of dissociative attachment, with the electron on what is lost, in eV", "methods_and_checks": ["A threshold is the least energy that an electron has to bring for the parts at rest, with no barrier or resonance calculated, and a negative one means that the step gives out energy. Single points in PySCF, in a triple-zeta basis with diffuse functions (quadruple zeta for CCSD(T)), on ωB97X-D3(BJ) structures, with a shared spin–orbit shift and, unless the value is vertical, zero-point energy. A member may never have been made. Each ion has the lowest form that any start reached. Other isomers weren't searched for, and may lie lower. Thresholds of attachment aren't checked against measurements."], "members": [{"member": "e⁻ + AlHI → AlI + H⁻ (X = H)", "ωB97M-V": 0.65, "PBE0-D3(BJ)": 1.02, "r²SCAN-D4": 1.12, "B2GP-PLYP-D3(BJ)": 1.01, "CCSD(T)": 0.83}, {"member": "e⁻ + AlMeI → AlI + CH3⁻ (X = Me)", "ωB97M-V": 1.35, "PBE0-D3(BJ)": 1.7, "r²SCAN-D4": 1.78, "B2GP-PLYP-D3(BJ)": 1.53, "CCSD(T)": 1.43}, {"member": "e⁻ + AlFI → AlI + F⁻ (X = F)", "ωB97M-V": 1.2, "PBE0-D3(BJ)": 1.45, "r²SCAN-D4": 1.68, "B2GP-PLYP-D3(BJ)": 1.35, "CCSD(T)": 1.37}, {"member": "e⁻ + AlClI → AlI + Cl⁻ (X = Cl)", "ωB97M-V": -0.64, "PBE0-D3(BJ)": -0.33, "r²SCAN-D4": -0.17, "B2GP-PLYP-D3(BJ)": -0.45, "CCSD(T)": -0.49}, {"member": "e⁻ + AlBrI → AlI + Br⁻ (X = Br)", "ωB97M-V": -1.02, "PBE0-D3(BJ)": -0.7, "r²SCAN-D4": -0.56, "B2GP-PLYP-D3(BJ)": -0.81, "CCSD(T)": -0.9}, {"member": "e⁻ + AlI2 → AlI + I⁻ (X = I)", "ωB97M-V": -1.48, "PBE0-D3(BJ)": -1.12, "r²SCAN-D4": -1.01, "B2GP-PLYP-D3(BJ)": -1.21, "CCSD(T)": -1.36}], "agreement": {"margin": 0.05, "all methods": {"on_each_member's_sign": {"agree": 6, "disagree": 0}, "on_each_pair's_order": {"agree": 15, "disagree": 0}}, "PBE0-D3(BJ) against ωB97M-V": {"on_each_member's_sign": {"agree": 6, "disagree": 0}, "on_each_pair's_order": {"agree": 15, "disagree": 0}, "mean_difference": 0.327, "mean_absolute_difference_as_percent_of_the_mean_size": 30.9, "mean_absolute_difference_in_changes_between_members_as_percent_of_their_mean_size": 3.5}, "r²SCAN-D4 against ωB97M-V": {"on_each_member's_sign": {"agree": 6, "disagree": 0}, "on_each_pair's_order": {"agree": 15, "disagree": 0}, "mean_difference": 0.463, "mean_absolute_difference_as_percent_of_the_mean_size": 43.8, "mean_absolute_difference_in_changes_between_members_as_percent_of_their_mean_size": 1.3}, "B2GP-PLYP-D3(BJ) against ωB97M-V": {"on_each_member's_sign": {"agree": 6, "disagree": 0}, "on_each_pair's_order": {"agree": 15, "disagree": 0}, "mean_difference": 0.227, "mean_absolute_difference_as_percent_of_the_mean_size": 21.5, "mean_absolute_difference_in_changes_between_members_as_percent_of_their_mean_size": 6.1}, "CCSD(T) against ωB97M-V": {"on_each_member's_sign": {"agree": 6, "disagree": 0}, "on_each_pair's_order": {"agree": 15, "disagree": 0}, "mean_difference": 0.137, "mean_absolute_difference_as_percent_of_the_mean_size": 12.9, "mean_absolute_difference_in_changes_between_members_as_percent_of_their_mean_size": 3.1}}}, {"quantity": "the threshold at 0 K of dissociative ionisation, in eV", "methods_and_checks": ["A threshold is the least energy that an electron has to bring for the parts at rest, with no barrier or resonance calculated, and a negative one means that the step gives out energy. Single points in PySCF, in a triple-zeta basis with diffuse functions (quadruple zeta for CCSD(T)), on ωB97X-D3(BJ) structures, with a shared spin–orbit shift and, unless the value is vertical, zero-point energy. A member may never have been made. Each ion has the lowest form that any start reached. Other isomers weren't searched for, and may lie lower. The check that follows covers only the members that are marked as within it. On 16 measured thresholds of dissociative ionisation (of halomethanes, three hydrides and three carbonyls), ωB97M-V is off by a mean of 0.25 eV (2.1%), which passes the limit of 3% that was set beforehand, as do its trends."], "members": [{"member": "e⁻ + AlHI → AlI⁺ + H + 2 e⁻ (X = H)", "ωB97M-V": 10.19, "PBE0-D3(BJ)": 10.23, "r²SCAN-D4": 10.3, "B2GP-PLYP-D3(BJ)": 10.14, "CCSD(T)": 10.28}, {"member": "e⁻ + AlMeI → AlI⁺ + CH3 + 2 e⁻ (X = Me)", "ωB97M-V": 10.17, "PBE0-D3(BJ)": 10.25, "r²SCAN-D4": 10.15, "B2GP-PLYP-D3(BJ)": 10.11, "CCSD(T)": 10.21}, {"member": "e⁻ + AlFI → AlI⁺ + F + 2 e⁻ (X = F)", "ωB97M-V": 13.3, "PBE0-D3(BJ)": 13.3, "r²SCAN-D4": 13.47, "B2GP-PLYP-D3(BJ)": 13.32, "CCSD(T)": 13.44}, {"member": "e⁻ + AlClI → AlI⁺ + Cl + 2 e⁻ (X = Cl)", "ωB97M-V": 11.72, "PBE0-D3(BJ)": 11.82, "r²SCAN-D4": 11.91, "B2GP-PLYP-D3(BJ)": 11.69, "CCSD(T)": 11.77}, {"member": "e⁻ + AlBrI → AlI⁺ + Br + 2 e⁻ (X = Br)", "ωB97M-V": 10.98, "PBE0-D3(BJ)": 11.19, "r²SCAN-D4": 11.27, "B2GP-PLYP-D3(BJ)": 11.04, "CCSD(T)": 11.09}, {"member": "e⁻ + AlI2 → AlI⁺ + I + 2 e⁻ (X = I)", "ωB97M-V": 10.21, "PBE0-D3(BJ)": 10.47, "r²SCAN-D4": 10.49, "B2GP-PLYP-D3(BJ)": 10.32, "CCSD(T)": 10.31}], "agreement": {"margin": 0.05, "all methods": {"on_each_member's_sign": {"agree": 6, "disagree": 0}, "on_each_pair's_order": {"agree": 12, "disagree": 0, "too_close_to_tell": 3}}, "PBE0-D3(BJ) against ωB97M-V": {"on_each_member's_sign": {"agree": 6, "disagree": 0}, "on_each_pair's_order": {"agree": 12, "disagree": 0, "too_close_to_tell": 3}, "mean_difference": 0.115, "mean_absolute_difference_as_percent_of_the_mean_size": 1.0, "mean_absolute_difference_in_changes_between_members_as_percent_of_their_mean_size": 8.7}, "r²SCAN-D4 against ωB97M-V": {"on_each_member's_sign": {"agree": 6, "disagree": 0}, "on_each_pair's_order": {"agree": 12, "disagree": 0, "too_close_to_tell": 3}, "mean_difference": 0.17, "mean_absolute_difference_as_percent_of_the_mean_size": 1.6, "mean_absolute_difference_in_changes_between_members_as_percent_of_their_mean_size": 9.9}, "B2GP-PLYP-D3(BJ) against ωB97M-V": {"on_each_member's_sign": {"agree": 6, "disagree": 0}, "on_each_pair's_order": {"agree": 12, "disagree": 0, "too_close_to_tell": 3}, "mean_difference": 0.00833, "mean_absolute_difference_as_percent_of_the_mean_size": 0.5, "mean_absolute_difference_in_changes_between_members_as_percent_of_their_mean_size": 5.9}, "CCSD(T) against ωB97M-V": {"on_each_member's_sign": {"agree": 6, "disagree": 0}, "on_each_pair's_order": {"agree": 12, "disagree": 0, "too_close_to_tell": 3}, "mean_difference": 0.0883, "mean_absolute_difference_as_percent_of_the_mean_size": 0.8, "mean_absolute_difference_in_changes_between_members_as_percent_of_their_mean_size": 3.3}}}, {"quantity": "the threshold at 0 K of dissociative attachment, with the electron on what remains, in eV", "methods_and_checks": ["A threshold is the least energy that an electron has to bring for the parts at rest, with no barrier or resonance calculated, and a negative one means that the step gives out energy. Single points in PySCF, in a triple-zeta basis with diffuse functions (quadruple zeta for CCSD(T)), on ωB97X-D3(BJ) structures, with a shared spin–orbit shift and, unless the value is vertical, zero-point energy. A member may never have been made. Each ion has the lowest form that any start reached. Other isomers weren't searched for, and may lie lower. Thresholds of attachment aren't checked against measurements."], "members": [{"member": "e⁻ + AlHI → AlI⁻ + H (X = H)", "ωB97M-V": 1.07, "PBE0-D3(BJ)": 1.01, "r²SCAN-D4": 1.16, "B2GP-PLYP-D3(BJ)": 1.1, "CCSD(T)": 1.06}, {"member": "e⁻ + AlMeI → AlI⁻ + CH3 (X = Me)", "ωB97M-V": 1.05, "PBE0-D3(BJ)": 1.03, "r²SCAN-D4": 1.01, "B2GP-PLYP-D3(BJ)": 1.07, "CCSD(T)": 0.99}, {"member": "e⁻ + AlFI → AlI⁻ + F (X = F)", "ωB97M-V": 4.18, "PBE0-D3(BJ)": 4.08, "r²SCAN-D4": 4.33, "B2GP-PLYP-D3(BJ)": 4.28, "CCSD(T)": 4.23}, {"member": "e⁻ + AlClI → AlI⁻ + Cl (X = Cl)", "ωB97M-V": 2.6, "PBE0-D3(BJ)": 2.6, "r²SCAN-D4": 2.76, "B2GP-PLYP-D3(BJ)": 2.65, "CCSD(T)": 2.55}, {"member": "e⁻ + AlBrI → AlI⁻ + Br (X = Br)", "ωB97M-V": 1.86, "PBE0-D3(BJ)": 1.96, "r²SCAN-D4": 2.12, "B2GP-PLYP-D3(BJ)": 2.0, "CCSD(T)": 1.87}, {"member": "e⁻ + AlI2 → AlI⁻ + I (X = I)", "ωB97M-V": 1.1, "PBE0-D3(BJ)": 1.25, "r²SCAN-D4": 1.35, "B2GP-PLYP-D3(BJ)": 1.28, "CCSD(T)": 1.1}], "agreement": {"margin": 0.05, "all methods": {"on_each_member's_sign": {"agree": 6, "disagree": 0}, "on_each_pair's_order": {"agree": 12, "disagree": 0, "too_close_to_tell": 3}}, "PBE0-D3(BJ) against ωB97M-V": {"on_each_member's_sign": {"agree": 6, "disagree": 0}, "on_each_pair's_order": {"agree": 12, "disagree": 0, "too_close_to_tell": 3}, "mean_difference": 0.0117, "mean_absolute_difference_as_percent_of_the_mean_size": 3.6, "mean_absolute_difference_in_changes_between_members_as_percent_of_their_mean_size": 8.3}, "r²SCAN-D4 against ωB97M-V": {"on_each_member's_sign": {"agree": 6, "disagree": 0}, "on_each_pair's_order": {"agree": 12, "disagree": 0, "too_close_to_tell": 3}, "mean_difference": 0.145, "mean_absolute_difference_as_percent_of_the_mean_size": 8.0, "mean_absolute_difference_in_changes_between_members_as_percent_of_their_mean_size": 9.5}, "B2GP-PLYP-D3(BJ) against ωB97M-V": {"on_each_member's_sign": {"agree": 6, "disagree": 0}, "on_each_pair's_order": {"agree": 12, "disagree": 0, "too_close_to_tell": 3}, "mean_difference": 0.0867, "mean_absolute_difference_as_percent_of_the_mean_size": 4.4, "mean_absolute_difference_in_changes_between_members_as_percent_of_their_mean_size": 5.6}, "CCSD(T) against ωB97M-V": {"on_each_member's_sign": {"agree": 6, "disagree": 0}, "on_each_pair's_order": {"agree": 12, "disagree": 0, "too_close_to_tell": 3}, "mean_difference": -0.01, "mean_absolute_difference_as_percent_of_the_mean_size": 1.5, "mean_absolute_difference_in_changes_between_members_as_percent_of_their_mean_size": 3.5}}}]}